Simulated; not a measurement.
{"formula": "NaInW2O8", "space_group": "P2/c", "property": "infrared spectrum", "method": {"name": "r²SCAN, from the harmonic vibrations at Γ and the Born charges", "program": "dft", "known_error": "In our tests of r²SCAN on 200 measured infrared and Raman lines of 41 crystals, half of the frequencies were within 1.6% and nine in ten within 7%, soft ones worst, but no intensity was compared with a measurement."}, "notes": ["By symmetry, the optical modes are 17Ag + 19Bg, seen in Raman spectra alone; and 16Au + 17Bu, seen in infrared spectra alone.", "Only a few kinds of bond are examined in naming a mode's motion, so it may also stretch others.", "The lines are at their harmonic, transverse frequencies. Stability away from Γ wasn't calculated. Intensities are areas, averaged over directions and for a mole of the formula as it's written. A relative one has the largest as 100, and is null where symmetry forbids the line. Brackets give the direction of the field that is absorbed. Only the main shares of the kinetic energy are given.", "The values leave out spin–orbit coupling.", "The remaining notes are on the crystal's structure and ground state.", "In a wide-gap oxide of Ti, V, Nb, Ta, Mo or W, the gap in r²SCAN is typically 0 to 15% below the measured edge of absorption, by our tests."], "values": {"infrared_active_lines": 33, "strongest_line_cm-1": 590, "its_intensity_km_per_mol": 1675, "total_intensity_km_per_mol": 9765, "highest_polar_longitudinal_frequency_cm-1": 990, "lines": [{"frequency_cm-1": 62, "symmetry": "Bg", "relative_intensity": null, "raman_active": true, "kinetic_energy": "W 70%, O 26%"}, {"frequency_cm-1": 67, "symmetry": "Ag", "relative_intensity": null, "raman_active": true, "kinetic_energy": "W 72%, O 20%"}, {"frequency_cm-1": 87, "symmetry": "Au (∥ b)", "relative_intensity": 1, "raman_active": false, "kinetic_energy": "W 67%, In 20%"}, {"frequency_cm-1": 90, "symmetry": "Bg", "relative_intensity": null, "raman_active": true, "kinetic_energy": "W 70%, In 17%"}, {"frequency_cm-1": 117, "symmetry": "Ag", "relative_intensity": null, "raman_active": true, "kinetic_energy": "W 67%, O 18%"}, {"frequency_cm-1": 127, "symmetry": "Bu (⊥ b)", "relative_intensity": 2, "raman_active": false, "kinetic_energy": "In 36%, W 33%, O 30%"}, {"frequency_cm-1": 131, "symmetry": "Ag", "relative_intensity": null, "raman_active": true, "kinetic_energy": "W 55%, In 22%, O 17%"}, {"frequency_cm-1": 137, "symmetry": "Au (∥ b)", "relative_intensity": 2, "raman_active": false, "kinetic_energy": "In 35%, O 34%, W 24%"}, {"frequency_cm-1": 147, "symmetry": "Bu (⊥ b)", "relative_intensity": 1, "raman_active": false, "kinetic_energy": "Na 47%, O 38%"}, {"frequency_cm-1": 151, "symmetry": "Bg", "relative_intensity": null, "raman_active": true, "kinetic_energy": "In 48%, O 45%"}, {"frequency_cm-1": 165, "symmetry": "Bg", "relative_intensity": null, "raman_active": true, "kinetic_energy": "In 51%, W 26%, O 19%"}, {"frequency_cm-1": 168, "symmetry": "Au (∥ b)", "relative_intensity": 5, "raman_active": false, "kinetic_energy": "Na 74%"}, {"frequency_cm-1": 168, "symmetry": "Bg", "relative_intensity": null, "raman_active": true, "kinetic_energy": "W 44%, In 27%, O 24%"}, {"frequency_cm-1": 169, "symmetry": "Ag", "relative_intensity": null, "raman_active": true, "kinetic_energy": "Na 36%, In 31%, O 21%"}, {"frequency_cm-1": 176, "symmetry": "Bu (⊥ b)", "relative_intensity": 0, "raman_active": false, "kinetic_energy": "W 58%, In 26%"}, {"frequency_cm-1": 183, "symmetry": "Au (∥ b)", "relative_intensity": 3, "raman_active": false, "kinetic_energy": "W 42%, O 37%, In 17%"}, {"frequency_cm-1": 184, "symmetry": "Bu (⊥ b)", "relative_intensity": 5, "raman_active": false, "kinetic_energy": "O 36%, Na 31%, In 25%"}, {"frequency_cm-1": 193, "symmetry": "Bg", "relative_intensity": null, "raman_active": true, "kinetic_energy": "Na 67%, O 19%"}, {"frequency_cm-1": 200, "symmetry": "Ag", "relative_intensity": null, "raman_active": true, "kinetic_energy": "Na 35%, W 34%, In 18%"}, {"frequency_cm-1": 202, "symmetry": "Bg", "relative_intensity": null, "raman_active": true, "kinetic_energy": "Na 75%, In 17%"}, {"frequency_cm-1": 213, "symmetry": "Bu (⊥ b)", "relative_intensity": 5, "raman_active": false, "kinetic_energy": "Na 45%, O 37%"}, {"frequency_cm-1": 217, "symmetry": "Ag", "relative_intensity": null, "raman_active": true, "kinetic_energy": "O 80%, Na 15%"}, {"frequency_cm-1": 233, "symmetry": "Au (∥ b)", "relative_intensity": 1, "raman_active": false, "kinetic_energy": "O 53%, W 43%"}, {"frequency_cm-1": 239, "symmetry": "Bu (⊥ b)", "relative_intensity": 19, "raman_active": false, "kinetic_energy": "O 66%, Na 23%"}, {"frequency_cm-1": 245, "symmetry": "Bu (⊥ b)", "relative_intensity": 10, "raman_active": false, "kinetic_energy": "O 43%, In 35%"}, {"frequency_cm-1": 245, "symmetry": "Ag", "relative_intensity": null, "raman_active": true, "kinetic_energy": "O 86%"}, {"frequency_cm-1": 254, "symmetry": "Bg", "relative_intensity": null, "raman_active": true, "kinetic_energy": "W 33%, Na 28%, O 28%"}, {"frequency_cm-1": 264, "symmetry": "Au (∥ b)", "relative_intensity": 1, "raman_active": false, "kinetic_energy": "O 88%"}, {"frequency_cm-1": 265, "symmetry": "Bg", "relative_intensity": null, "raman_active": true, "kinetic_energy": "O 92%"}, {"frequency_cm-1": 265, "symmetry": "Bu (⊥ b)", "relative_intensity": 31, "raman_active": false, "kinetic_energy": "O 67%, Na 19%"}, {"frequency_cm-1": 273, "symmetry": "Ag", "relative_intensity": null, "raman_active": true, "kinetic_energy": "O 86%"}, {"frequency_cm-1": 278, "symmetry": "Bu (⊥ b)", "relative_intensity": 42, "raman_active": false, "kinetic_energy": "O 80%"}, {"frequency_cm-1": 282, "symmetry": "Au (∥ b)", "relative_intensity": 0, "raman_active": false, "kinetic_energy": "O 98%"}, {"frequency_cm-1": 288, "symmetry": "Bg", "relative_intensity": null, "raman_active": true, "kinetic_energy": "O 96%"}, {"frequency_cm-1": 304, "symmetry": "Ag", "relative_intensity": null, "raman_active": true, "kinetic_energy": "O 93%"}, {"frequency_cm-1": 326, "symmetry": "Bg", "relative_intensity": null, "raman_active": true, "kinetic_energy": "O 78%"}, {"frequency_cm-1": 328, "symmetry": "Bu (⊥ b)", "relative_intensity": 10, "raman_active": false, "kinetic_energy": "O 92%"}, {"frequency_cm-1": 328, "symmetry": "Au (∥ b)", "relative_intensity": 36, "raman_active": false, "kinetic_energy": "O 83%, W 17%"}, {"frequency_cm-1": 351, "symmetry": "Ag", "relative_intensity": null, "raman_active": true, "kinetic_energy": "O 96%"}, {"frequency_cm-1": 369, "symmetry": "Bg", "relative_intensity": null, "raman_active": true, "kinetic_energy": "O 89%"}, {"frequency_cm-1": 374, "symmetry": "Au (∥ b)", "relative_intensity": 3, "raman_active": false, "kinetic_energy": "O 95%"}, {"frequency_cm-1": 400, "symmetry": "Ag", "relative_intensity": null, "raman_active": true, "kinetic_energy": "O 99%"}, {"frequency_cm-1": 402, "symmetry": "Bu (⊥ b)", "relative_intensity": 5, "raman_active": false, "kinetic_energy": "O 91%"}, {"frequency_cm-1": 424, "symmetry": "Bg", "relative_intensity": null, "raman_active": true, "kinetic_energy": "O 91%"}, {"frequency_cm-1": 436, "symmetry": "Au (∥ b)", "relative_intensity": 33, "raman_active": false, "kinetic_energy": "O 96%"}, {"frequency_cm-1": 453, "symmetry": "Ag", "relative_intensity": null, "raman_active": true, "kinetic_energy": "O 97%"}, {"frequency_cm-1": 466, "symmetry": "Bu (⊥ b)", "relative_intensity": 7, "raman_active": false, "kinetic_energy": "O 96%"}, {"frequency_cm-1": 469, "symmetry": "Bg", "relative_intensity": null, "raman_active": true, "kinetic_energy": "O 94%"}, {"frequency_cm-1": 493, "symmetry": "Au (∥ b)", "relative_intensity": 15, "raman_active": false, "kinetic_energy": "O 97%"}, {"frequency_cm-1": 496, "symmetry": "Bg", "relative_intensity": null, "raman_active": true, "kinetic_energy": "O 99%", "motion": "stretches W–O"}, {"frequency_cm-1": 517, "symmetry": "Au (∥ b)", "relative_intensity": 10, "raman_active": false, "kinetic_energy": "O 98%", "motion": "stretches W–O"}, {"frequency_cm-1": 520, "symmetry": "Bu (⊥ b)", "relative_intensity": 47, "raman_active": false, "kinetic_energy": "O 95%", "motion": "stretches W–O"}, {"frequency_cm-1": 544, "symmetry": "Ag", "relative_intensity": null, "raman_active": true, "kinetic_energy": "O 98%", "motion": "stretches W–O"}, {"frequency_cm-1": 590, "symmetry": "Bu (⊥ b)", "relative_intensity": 100, "raman_active": false, "kinetic_energy": "O 96%", "motion": "stretches W–O"}, {"frequency_cm-1": 596, "symmetry": "Au (∥ b)", "relative_intensity": 50, "raman_active": false, "kinetic_energy": "O 97%", "motion": "stretches W–O"}, {"frequency_cm-1": 616, "symmetry": "Ag", "relative_intensity": null, "raman_active": true, "kinetic_energy": "O 95%", "motion": "stretches W–O"}, {"frequency_cm-1": 643, "symmetry": "Bg", "relative_intensity": null, "raman_active": true, "kinetic_energy": "O 97%", "motion": "stretches W–O"}, {"frequency_cm-1": 688, "symmetry": "Bu (⊥ b)", "relative_intensity": 32, "raman_active": false, "kinetic_energy": "O 92%", "motion": "stretches W–O"}, {"frequency_cm-1": 694, "symmetry": "Bg", "relative_intensity": null, "raman_active": true, "kinetic_energy": "O 97%", "motion": "stretches W–O"}, {"frequency_cm-1": 709, "symmetry": "Au (∥ b)", "relative_intensity": 3, "raman_active": false, "kinetic_energy": "O 98%", "motion": "stretches W–O"}, {"frequency_cm-1": 717, "symmetry": "Ag", "relative_intensity": null, "raman_active": true, "kinetic_energy": "O 95%", "motion": "stretches W–O"}, {"frequency_cm-1": 755, "symmetry": "Bu (⊥ b)", "relative_intensity": 52, "raman_active": false, "kinetic_energy": "O 95%", "motion": "stretches W–O"}, {"frequency_cm-1": 792, "symmetry": "Au (∥ b)", "relative_intensity": 6, "raman_active": false, "kinetic_energy": "O 95%", "motion": "stretches W–O"}, {"frequency_cm-1": 794, "symmetry": "Bg", "relative_intensity": null, "raman_active": true, "kinetic_energy": "O 95%", "motion": "stretches W–O"}, {"frequency_cm-1": 830, "symmetry": "Ag", "relative_intensity": null, "raman_active": true, "kinetic_energy": "O 95%", "motion": "stretches W–O"}, {"frequency_cm-1": 945, "symmetry": "Bg", "relative_intensity": null, "raman_active": true, "kinetic_energy": "O 95%", "motion": "stretches W–O"}, {"frequency_cm-1": 945, "symmetry": "Au (∥ b)", "relative_intensity": 24, "raman_active": false, "kinetic_energy": "O 95%", "motion": "stretches W–O"}, {"frequency_cm-1": 962, "symmetry": "Bu (⊥ b)", "relative_intensity": 23, "raman_active": false, "kinetic_energy": "O 93%", "motion": "stretches W–O"}, {"frequency_cm-1": 991, "symmetry": "Ag", "relative_intensity": null, "raman_active": true, "kinetic_energy": "O 92%", "motion": "stretches W–O"}]}, "structure": {"cell": {"a": 10.077, "b": 5.835, "c": 5.037, "beta": 90.96}, "sites": [["Na", "2e", 0, 0.1829, 0.25], ["In", "2f", 0.5, 0.1859, 0.25], ["W", "4g", 0.2545, 0.3213, 0.7529], ["O", "4g", 0.1405, 0.1298, 0.621], ["O", "4g", 0.1652, 0.4063, 0.059], ["O", "4g", 0.3663, 0.3949, 0.4506], ["O", "4g", 0.3823, 0.1237, 0.8959]], "relaxed_in": "r²SCAN", "starting_structure": "a measured one from the Crystallography Open Database"}, "ground_state": {"method": "r²SCAN", "program": "dft", "energy_above_hull_meV_per_atom": 0, "magnetic_order": "none"}, "notes_on_the_results": {"notes": ["The Born charges, as means over directions and each element's atoms, are 1.42 for Na, 3.58 for In, 5.56 for W and −2.02 for O. A line's dipole needn't follow from the mean Born charges, since their principal values run from 1.11 to 1.96 for Na, from 3.98 to 7.06 for W and from −4.04 to −0.82 for O."]}, "run_times": {"this_property": ["r²SCAN DFPT Γ-point phonons, permittivity and Born charges with their ground state (24 atoms, 36 k-points, further k-points of its own for the field's response): 63 s on 16 vCPUs (AMD EPYC)."]}}